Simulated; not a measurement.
{"formula": "Bi2ScRhO6", "space_group": "P2_1/c", "property": "band gap under pressure", "method": {"name": "r²SCAN, from cells of slightly less and more volume with the shape and atoms relaxed, at 0 K", "program": "dft", "known_error": "In our tests of r²SCAN on nine mostly stiff crystals without moments, the gap's dE/d ln V was on average 1.0 eV from the measured one and its dE/dP 7 meV per GPa, though a soft crystal's error per GPa can be many times that."}, "notes": ["The slopes leave out spin–orbit coupling, which can change them.", "The remaining notes are on the crystal's structure and ground state.", "In our tests on compounds of Rh, Ir, Pd, Pt or Au with oxygen or a halogen, the gap in r²SCAN was typically 30 to 50% narrower than HSE06's, which may itself be too wide.", "With spin–orbit coupling a gap in r²SCAN is usually too narrow, so it needn't be nearer the real one than the gap without."], "caution": "Some of these results are doubtful; see the notes after them.", "values": {"gap_slope_with_pressure_meV_per_GPa": null, "gap_slope_with_log_volume_eV": null, "least_direct_gap_slope_with_log_volume_eV": null, "hydrostatic_bulk_modulus_GPa": null}, "structure": {"cell": {"a": 5.473, "b": 5.806, "c": 9.546, "beta": 124.01}, "sites": [["Bi", "4e", 0.2578, 0.0514, 0.7464], ["Sc", "2a", 0, 0, 0], ["Rh", "2d", 0.5, 0, 0.5], ["O", "4e", 0.1436, 0.0325, 0.2549], ["O", "4e", 0.2288, 0.6881, 0.0447], ["O", "4e", 0.3661, 0.1963, 0.0508]], "relaxed_in": "r²SCAN", "starting_structure": "a calculated one from the Alexandria database"}, "ground_state": {"method": "r²SCAN", "program": "dft", "energy_above_hull_meV_per_atom": 35, "band_gap_eV": 1.71, "band_gap_with_spin_orbit_eV": 1.48, "magnetic_order": "none"}, "notes_on_the_results": {"notes": ["Under pressure the structure rearranges, with atoms moving by up to 0.14 Å, so the numbers that follow may be far off, and don't count as results. With 2% less and more volume (steps of 0.02 in ln V), and the shape and atoms relaxed, the pressure changes by +3.87 and −1.93 GPa, which is a bulk modulus of 145 GPa. Each 1% of volume changes a by 0.44%, b by 0.25% and c by 0.25%, and the angles too. The r²SCAN gap changes by +23 meV when squeezed and by −4 meV when stretched. Those make no single slope. The squeezed side alone gives a dE/d ln V of −1.16 eV and the stretched side −0.20, and neither counts as a result. The least direct gap changes by +56 meV when squeezed and by −31 meV when stretched. Those make no single slope. The squeezed side alone gives a dE/d ln V of −2.78 eV and the stretched side −1.56, and neither counts as a result."]}, "run_times": {"this_property": ["r²SCAN relaxation in a fixed cell, 9 runs (20 atoms, 160 k-points): from 9 s (1 step) to 80 s (8 steps) on 16 vCPUs, summing to 6.5 min.", "r²SCAN single point with band energies, 3 runs (20 atoms, 36 k-points): from 8 s (bands at 55 k-points) to 10 s (bands at 56 k-points) on 16 vCPUs, summing to 27 s.", "Together these used 1.9 vCPU-hours."]}}